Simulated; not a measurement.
{"formula": "Hf4Co3Ru", "space_group": "I4/mmm", "property": "plasma frequency and Fermi velocity", "method": {"name": "r²SCAN", "program": "The DFT code and BoltzTraP2 26.3.1", "known_error": "In our tests on 28 metals, its plasma frequencies missed the measured ones by 13% in the median and were mostly too high, most of all in the magnets Fe and FeSn, at 1.7 and 2.6 times the measured."}, "notes": ["BoltzTraP2 interpolated the bands from 2326 irreducible k-points. The sums over the Fermi surface are at 300 K, without spin–orbit coupling. The plasma frequency is Drude's, unscreened. All electrons are taken to have one mean free path λ, which isn't calculated. Correlations that make electrons heavier are left out.", "These are the figures of the magnetic order that is given, and can change much with that order.", "The remaining notes are on the crystal's structure and ground state.", "r²SCAN puts the magnetic metals Cr, Fe and Co too low in energy beside many of their compounds, so one that has been made can seem unstable, most of all where that element is among its competing phases.", "r²SCAN can give a metal moments that are too large, or that the real one lacks, and can choose the wrong order."], "values": {"plasma_frequency_eV": 3.88, "rms_fermi_velocity_1e5_m_per_s": 4.59, "resistivity_times_mean_free_path_1e-16_ohm_m2": 15.7, "lowest_plasma_frequency_eV": 3.67, "highest_plasma_frequency_eV": 3.99, "resistivity_times_mean_free_path_along_best_axis_1e-16_ohm_m2": 14.8, "resistivity_times_mean_free_path_along_worst_axis_1e-16_ohm_m2": 18.0, "spin_polarisation_of_current_percent": 49}, "structure": {"cell": {"a": 4.508, "c": 12.757}, "sites": [["Hf", "8g", 0, 0.5, 0.1262], ["Co", "2a", 0, 0, 0], ["Co", "4e", 0, 0, 0.2491], ["Ru", "2b", 0, 0, 0.5]], "relaxed_in": "r²SCAN", "starting_structure": "a calculated one from the Alexandria database"}, "ground_state": {"method": "r²SCAN", "program": "dft", "energy_above_hull_meV_per_atom": 21, "magnetic_order": "ferromagnetic"}, "notes_on_the_results": {"notes": ["The plasma frequency is 3.99 eV in the ab plane and 3.67 along c, with a root mean square of 3.88.", "The resistivity times λ is 14.8 × 10⁻¹⁶ Ω m² in the ab plane and 18.0 along c, with a harmonic mean of 15.7.", "The mean plasma frequency is 3.35 eV for the majority spin and 1.96 eV for the minority spin, which add in squares. In these sums the two spins have 0.36 and 0.08 states per eV and atom, with root-mean-square velocities of 4.40 and 5.33 × 10⁵ m/s. With one relaxation time, the current's spin polarisation is 49%, in favour of the majority spin."]}, "run_times": {"this_property": ["r²SCAN single point with band energies, 13 runs (8 atoms, 800 k-points, spin-polarised): from 18 s (bands at 65 k-points) to 66 s (bands at 478 k-points) on 16 vCPUs, summing to 7.6 min.", "BoltzTraP2, band interpolation and Boltzmann transport, 5 runs (8 atoms, 11 bands): from 9 s (338 irreducible k-points) to 63 s (2,326 irreducible k-points) on 4 vCPUs (AMD EPYC), summing to 1.9 min.", "Together these used 2.1 vCPU-hours."]}}